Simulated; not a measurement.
{"formula": "Rb3Dy2YS6", "space_group": "C2/m", "property": "Bader charges", "method": {"name": "r²SCAN+rVV10, with Bader's analysis of the density", "program": "our DFT code", "known_error": "In our tests on ten compounds of lanthanides with 4f in the core, our DFT code's charge on the lanthanide was 0.03 to 0.08 e higher than VASP's, and no other element's differed by more."}, "notes": ["A Bader charge is not an oxidation state: in a salt it's usually smaller, and in an alloy it also counts how the atoms share the space.", "Our own script averages the atoms' charges, and gives any maximum of the density on a bond between two like atoms of a non-metal or metalloid to those atoms.", "The remaining notes are on the crystal's structure and ground state.", "Dy is calculated as trivalent, with its 4f electrons held in the core, so their moment and levels are left out. Its PAW file is pslibrary's, regenerated with an added f projector that was set by agreement with VASP.", "The gap in r²SCAN+rVV10 is usually too narrow, but the 4f levels that are left out, above all Pr's and Tb's, can really lie inside a wide gap, and make the real one narrower still."], "structure": {"cell": {"a": 6.997, "b": 12.12, "c": 7.959, "beta": 107.04}, "sites": [["Rb", "2a", 0, 0, 0], ["Rb", "4g", 0, 0.3334, 0], ["Dy", "4h", 0, 0.1667, 0.5], ["Y", "2d", 0, 0.5, 0.5], ["S", "4i", 0.2308, 0, 0.6938], ["S", "8j", 0.2315, 0.3331, 0.6938]], "relaxed_in": "r²SCAN+rVV10", "starting_structure": "a calculated one from the Alexandria database"}, "values": {"mean_charges_e": {"Rb": 0.8, "Dy": 1.97, "Y": 2.04, "S": -1.4}, "mean_basin_volumes_Å3": {"Rb": 27.0, "Dy": 15.8, "Y": 14.6, "S": 32.6}}, "ground_state": {"method": "r²SCAN+rVV10", "program": "our DFT code", "energy_above_hull_meV_per_atom": 0, "magnetic_order_without_4f_moments": "none"}, "run_times": {"this_property": ["Our DFT code, r²SCAN+rVV10 single point with Bader charges (12 atoms, 120 k-points): 11 s on 16 vCPUs (Intel Xeon)."]}}